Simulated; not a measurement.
{"formula": "La5Co2Al3", "space_group": "Cmcm", "property": "optical response and colour of a metal", "method": {"name": "r²SCAN", "program": "dft", "known_error": "In our tests on 21 metals, its reflectance near 633 nm missed the measured one by 4 percentage points in the median, but by 19 to 28 in copper, TiN and AuAl₂, and in an earlier test by 38 in VN."}, "notes": ["The spectrum is that of independent particles, without local fields or spin–orbit coupling. The free electrons' damping isn't calculated, but taken as 0.1 eV. The transitions between bands are smeared by 0.1 eV, and their lifetimes, which would smooth peaks and dips, are left out.", "A reflectance is a flat surface's at normal incidence, and the colour is that of its mirror reflection in daylight. They and ε are means over polarisations. The film is free-standing and has that mean ε, and the sunlight is AM1.5G. The sphere is far smaller than the wavelength, and a value for a range is a mean over photon energy.", "r²SCAN misplaces the f levels of La, so the transitions from or to them are unreliable.", "The lowest plasmon is taken as the first energy at which ε₁ rises through zero with an ε₂ under 2, or under 5 if that zero is sharp. The strongest peak of energy loss can lie far higher. Over 8 eV ε₁ often grazes zero, so the plasmon can be many eV wide, and another zero could have counted. Its energy hasn't been tested against measurement.", "The remaining notes are on the crystal's structure and ground state.", "r²SCAN puts the magnetic metals Cr, Fe and Co too low in energy beside many of their compounds, so one that has been made can seem unstable, most of all where that element is among its competing phases."], "structure": {"cell": {"a": 14.184, "b": 6.75, "c": 10.645}, "sites": [["La", "4c", 0, 0.0887, 0.25], ["La", "8e", 0.38, 0, 0], ["La", "8g", 0.2144, 0.7647, 0.25], ["Co", "8f", 0, 0.172, 0.5642], ["Al", "4c", 0, 0.6151, 0.25], ["Al", "8e", 0.1457, 0, 0]], "relaxed_in": "r²SCAN", "starting_structure": "a guess, made by putting other elements into another crystal's structure, and relaxing or resizing it with learned potentials"}, "values": {"unscreened_plasma_energy_of_free_electrons_eV": 1.8, "least_unscreened_plasma_energy_over_polarisations_eV": 1.61, "polarisation_of_plasmon_and_onset": "along a", "lowest_plasmon_eV": 11.99, "interband_onset_eV": null, "reflectance_percent": {"450 nm": 54, "550 nm": 58, "633 nm": 58, "650 nm": 58}, "permittivity_at_633_nm": {"ε1": -3.0, "ε2": 22}, "interband_ε2": {"0.5 eV": 64, "0.75 eV": 49, "1 eV": 40, "1.25 eV": 33, "1.5 eV": 30, "2 eV": 22, "3 eV": 12, "5 eV": 5.4}, "plasmonic_quality_−ε1/ε2_at_633_nm": 0.13, "colour_CIELAB": {"L*": 81, "a*": -1, "b*": 3, "C*": 3}, "sunlight_absorbed_by_an_opaque_piece_percent": 41, "daylight_through_a_10_nm_film_percent": 22, "width_of_hyperbolic_range_eV": 0.0, "absorption_of_a_small_sphere_in_water_um2_per_um3": {"400 to 700 nm": 16, "700 to 1350 nm": 4.5}, "mean_interband_ε2_from_800_to_2500_nm": 41}, "ground_state": {"method": "r²SCAN", "program": "dft", "energy_above_hull_meV_per_atom": 38, "magnetic_order": "none"}, "notes_on_the_results": {"notes": ["The free electrons' plasma energy is 1.80 eV (2.0 along a, 1.6 along b and 1.8 along c). The plasmon is given for light polarised along a, where the crystal conducts best. That polarisation's ε₁ first rises through zero at 0.42 eV, but with an ε₂ of 64 that is too damped to count as a plasmon. The lowest zero that is sharp, or has little loss, is the plasmon at 11.99 eV.", "For light polarised along a, the ε₂ of the transitions between bands is already over 1 at 0.3 eV, the lowest energy that is looked at, so no onset is given. A clear window, in which it stays under 1 just above the plasmon, is looked for only where the plasmon lies under 5 eV.", "At 633 nm, depending on the polarisation, it reflects 58% along a, 60% along b and 55% along c, a contrast of 5 points.", "The absorption of a small sphere of it in water has no strong, clear peak between 0.5 and 5 eV, but rises to 97 μm² per μm³ by 5 eV. The sphere's plasmon needs ε₁ near −3.5 and a small ε₂.", "From 1.07 eV to 1.58 eV, ε₁ is negative for one polarisation and positive for another, and that is the widest of several such stretches. But to count as hyperbolic it has to be larger in size than ε₂ in both, and no such range is 0.05 eV wide. Within that stretch it comes nearest at 1.40 eV, where ε is −1.8 + 31i along a, 2.5 + 34i along b and 3.3 + 29i along c."]}, "run_times": {"this_property": ["r²SCAN single point with independent-particle optics (20 atoms, 120 k-points, 60-point k-mesh for the optics, 380 bands, k·p interpolation between the k-points): 96 s on 16 vCPUs (AMD EPYC)."]}}